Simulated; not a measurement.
{"material": "amorphous Si₄₁Y₃₃Al₂₆ oxide", "family": "silicate glasses and oxynitrides", "design": {"base": "Si", "second": "Al", "second_percent": 26, "third": "Y", "third_percent": 33, "fourth": null, "fourth_percent": 0, "nitrogen": 0}, "nominal_atomic_percent": {"Al": 9.61, "O": 63.03, "Si": 15.16, "Y": 12.2}, "method": "One cell of this glass, which learned potentials quenched from the melt and DFT then relaxed. One cell's values scatter about the glass's. Springs kept the hot anions from pairing. So fast a quench leaves more disorder than a real glass has, and the composition may really crystallise or unmix. VASP then calculated the cells in r²SCAN+rVV10 at one k-point, without spin. A cell counts as relaxed if no force is over 0.15 eV/Å. A learned potential proposes how the ions follow a strain or a field, and directions in which it slides are pinned. That can leave one cell's modulus a fifth too high. The moduli are Voigt's averages, an upper bound. Neighbours are counted within 1.32 times the cation's usual distance to its three nearest anions, and their means are over the cations. The mean bond length averages each kind of bond's median. The formation energy is from the elements' crystals and molecules, whose runs had their own cutoff and k-meshes, with no correction. The electrons' responses are plain r²SCAN's. The spectrum is of independent electrons on a finer mesh, with the empty bands raised by HSE06's shift. Tauc's line is fitted where α is 30,000 to 200,000 per cm, and no gap is given where it ends well below the cells' lowest transitions. The index is at 633 nm, from ε∞ in a finite field, with that spectrum's dispersion.", "check_against_measurements": {"summary": "Against measurements on dense films and bulk glasses of oxides and oxynitrides, this method's mean error, and its root-mean-square error in a change, were: density 1% low and 5% (45 cases); Young's modulus 18% low and 21% (29 cases); index 1% high and 3% (34 cases); dielectric constant κ 3% low and 37% (76 cases); Tauc gap 13% low and 23% (31 cases, and 1 with no value). Over amorphous materials of all sorts, they were 1% high and 2% for 50 bond lengths, and 1% high and 13% for 53 coordination numbers. No formation energy or thermal conductivity was compared.", "properties": {"density": {"bar": "met", "least_change_taken_as_resolved": "12%"}, "Young's modulus": {"bar": "missed, with an error in a change of 21% (23% among films), against a bar of 11% and 64% for predicting no change", "least_change_taken_as_resolved": "26%"}, "refractive index": {"bar": "missed, with an error in a change of 4.1% among films, against a bar of 3.5% and 19% for predicting no change", "least_change_taken_as_resolved": "7%"}, "dielectric constant κ": {"bar": "missed, with an error in a change of 37% (45% among films), against a bar of 15% and 90% for predicting no change", "least_change_taken_as_resolved": "57%"}, "Tauc gap": {"bar": "missed, with an error in a change of 23%, against a bar of 9% and 39% for predicting no change", "least_change_taken_as_resolved": "26%"}, "mean bond length": {"bar": "missed, with an error in a change of 2.7% among films, against a bar of 2% and 22% for predicting no change", "least_change_taken_as_resolved": "4%"}, "mean coordination number": {"bar": "missed, with an error in a change of 13% (15% among films), against a bar of 10% and 69% for predicting no change", "least_change_taken_as_resolved": "17%"}}}, "atoms_in_the_cell": {"Al": 9, "O": 63, "Si": 15, "Y": 13}, "density_g_per_cm3": 3.706, "youngs_modulus_gpa": 93.163, "mean_coordination": 4.892, "mean_bond_length_angstrom": 1.967, "formation_energy_ev_per_atom": -3.354, "static_dielectric_constant": 9.771, "refractive_index": 1.729, "tauc_gap_ev": 6.232, "bulk_modulus_gpa": 77.355, "shear_modulus_gpa": 35.852, "electronic_dielectric_constant": 2.938, "hse06_gap_between_levels_at_gamma_ev": 5.899, "failures": [], "structure_from_the_learned_potential": {"cubic_cell_side_angstrom": 10.876, "positions_angstrom": {"Al": [[7.027, 6.952, 6.177], [0.824, 7.925, 3.207], [3.007, 5.209, 8.221], [5.513, 2.233, 3.816], [2.525, 7.512, 5.94], [5.433, 6.72, 3.316], [7.058, 9.641, 1.117], [7.816, 3.968, 7.785], [9.334, 9.493, 3.733]], "O": [[7.775, 9.609, 2.717], [1.686, 6.986, 4.491], [1.531, 9.347, 2.257], [6.799, 3.01, 2.953], [4.138, 1.56, 3.052], [1.701, 6.411, 10.108], [0.039, 9.195, 4.682], [5.572, 2.95, 0.357], [6.097, 9.522, 5.589], [10.592, 8.63, 9.99], [1.764, 0.916, 2.697], [8.201, 8.563, 0.335], [7.129, 0.512, 7.129], [9.462, 2.624, 3.97], [10.094, 10.791, 2.677], [4.349, 5.427, 9.421], [4.185, 7.759, 5.551], [5.376, 9.174, 0.777], [9.55, 4.499, 8.233], [4.242, 5.466, 3.09], [1.57, 4.221, 8.147], [8.413, 0.037, 9.424], [8.066, 3.037, 6.312], [10.572, 4.536, 5.788], [5.032, 8.482, 3.281], [1.684, 10.405, 8.794], [9.251, 2.818, 1.405], [6.476, 0.904, 4.45], [9.171, 4.973, 2.925], [8.293, 8.178, 6.072], [3.751, 1.705, 6.721], [10.261, 9.555, 7.27], [7.881, 2.533, 8.906], [3.737, 7.094, 0.738], [9.242, 6.298, 10.765], [5.916, 7.183, 10.084], [10.415, 6.928, 7.157], [5.892, 6.78, 7.459], [2.5, 6.686, 7.452], [3.677, 10.199, 4.498], [0.706, 0.578, 5.834], [8.19, 5.565, 6.529], [0.047, 1.974, 8.234], [0.324, 3.404, 10.423], [4.022, 0.773, 0.334], [6.678, 0.554, 1.05], [6.635, 6.379, 4.569], [6.953, 4.934, 9.029], [3.763, 8.878, 9.589], [5.854, 0.925, 9.42], [2.748, 4.654, 1.023], [1.832, 9.037, 6.526], [2.377, 2.211, 9.615], [5.359, 3.308, 5.188], [8.624, 10.678, 4.985], [0.63, 0.502, 0.54], [1.384, 6.628, 1.988], [0.683, 3.621, 2.586], [6.41, 6.321, 1.891], [2.738, 3.387, 5.051], [8.53, 7.903, 8.643], [9.945, 7.969, 2.945], [4.139, 4.404, 7.158]], "Si": [[5.78, 6.06, 8.871], [4.68, 8.092, 10.648], [1.065, 2.996, 9.008], [2.27, 6.223, 0.69], [9.338, 8.187, 7.269], [9.844, 5.414, 6.897], [4.013, 3.238, 6.125], [9.187, 7.836, 10.136], [0.521, 9.859, 6.062], [0.689, 10.756, 2.033], [4.756, 9.035, 4.802], [5.547, 1.381, 0.145], [7.375, 0.983, 8.689], [9.947, 3.552, 2.695], [7.111, 10.819, 5.594]], "Y": [[2.198, 5.029, 3.568], [8.482, 6.836, 1.946], [9.127, 4.036, 10.386], [1.912, 2.468, 0.931], [7.581, 4.269, 4.544], [5.002, 4.948, 0.904], [10.592, 0.023, 9.471], [3.502, 0.519, 8.829], [2.582, 1.181, 4.777], [8.132, 1.175, 2.785], [1.702, 8.209, 8.847], [10.133, 2.394, 6.14], [3.814, 10.33, 2.216]]}}, "structure_relaxed_by_dft": {"cubic_cell_side_angstrom": 10.821, "positions_angstrom": {"Al": [[6.999, 6.933, 6.13], [0.823, 7.854, 3.159], [2.935, 5.208, 8.282], [5.474, 2.285, 3.806], [2.521, 7.466, 5.896], [5.409, 6.691, 3.289], [6.993, 9.57, 1.151], [7.765, 3.963, 7.754], [9.277, 9.431, 3.74]], "O": [[7.711, 9.523, 2.746], [1.684, 6.942, 4.447], [1.524, 9.259, 2.215], [6.767, 3.04, 2.936], [4.093, 1.634, 3.021], [1.766, 6.28, 9.968], [0.053, 9.17, 4.656], [5.6, 2.934, 0.324], [6.07, 9.48, 5.588], [10.541, 8.565, 9.938], [1.763, 0.864, 2.696], [8.154, 8.535, 0.349], [7.086, 0.527, 7.1], [9.42, 2.602, 3.952], [10.022, 10.707, 2.64], [4.336, 5.425, 9.43], [4.181, 7.706, 5.504], [5.315, 9.148, 0.775], [9.509, 4.468, 8.2], [4.228, 5.427, 3.089], [1.512, 4.2, 8.074], [8.358, 0.025, 9.397], [8.01, 3.025, 6.284], [10.492, 4.513, 5.722], [5.021, 8.453, 3.253], [1.648, 10.35, 8.704], [9.217, 2.729, 1.388], [6.405, 0.922, 4.426], [9.16, 4.922, 2.837], [8.282, 8.142, 5.996], [3.753, 1.682, 6.699], [10.218, 9.527, 7.236], [7.826, 2.527, 8.876], [3.698, 7.071, 0.732], [9.171, 6.265, 10.702], [5.897, 7.212, 9.995], [10.386, 6.902, 7.138], [5.853, 6.738, 7.396], [2.493, 6.645, 7.4], [3.676, 10.176, 4.483], [0.72, 0.604, 5.816], [8.153, 5.555, 6.521], [0.003, 1.955, 8.207], [0.324, 3.387, 10.392], [3.974, 0.799, 0.345], [6.618, 0.537, 1.076], [6.651, 6.369, 4.509], [6.925, 4.928, 9.008], [3.718, 8.848, 9.52], [5.812, 0.895, 9.379], [2.763, 4.599, 1.011], [1.853, 8.998, 6.481], [2.36, 2.192, 9.533], [5.331, 3.335, 5.201], [8.582, 10.664, 4.963], [0.661, 0.478, 0.525], [1.345, 6.559, 1.925], [0.72, 3.54, 2.573], [6.366, 6.305, 1.847], [2.715, 3.406, 5.086], [8.465, 7.886, 8.583], [9.89, 7.902, 2.965], [4.096, 4.357, 7.248]], "Si": [[5.749, 6.048, 8.827], [4.638, 8.065, 10.583], [1.032, 2.982, 8.963], [2.269, 6.153, 0.652], [9.298, 8.158, 7.221], [9.814, 5.385, 6.872], [3.998, 3.243, 6.156], [9.116, 7.802, 10.081], [0.539, 9.83, 6.033], [0.679, 10.672, 2.016], [4.745, 8.999, 4.775], [5.513, 1.365, 0.149], [7.329, 0.978, 8.657], [9.928, 3.488, 2.659], [7.065, 10.795, 5.567]], "Y": [[2.189, 4.977, 3.549], [8.433, 6.798, 1.951], [9.061, 4.01, 10.362], [1.968, 2.419, 0.923], [7.604, 4.263, 4.519], [5.004, 4.896, 0.908], [10.531, 0.03, 9.433], [3.481, 0.488, 8.744], [2.574, 1.218, 4.75], [8.082, 1.167, 2.77], [1.677, 8.164, 8.78], [10.067, 2.362, 6.117], [3.775, 10.289, 2.208]]}}, "run_times": ["melt and quench on the learned potential PET-MAD-S 1.6 (with VASP's single points, to correct its pressure), 6 runs (100 to 103 atoms): 7,217 to 8,340 s each on 4 vCPUs (AMD EPYC).", "r²SCAN+rVV10 relaxation in VASP, 6 runs (100 to 103 atoms): 259 to 650 s each on 16 vCPUs (AMD EPYC, Intel Xeon).", "r²SCAN response to a field in VASP, 4 runs (100 to 103 atoms): 916 to 1,580 s each on 16 vCPUs (AMD EPYC, Intel Xeon).", "r²SCAN+rVV10 force constants in VASP, 4 runs (100 to 103 atoms): 568 to 1,037 s each on 16 vCPUs (AMD EPYC).", "r²SCAN+rVV10 elastic constants in VASP, 6 runs (100 to 103 atoms): 565 to 1,506 s each on 16 vCPUs (AMD EPYC, Intel Xeon).", "HSE06 levels in VASP, 4 runs (100 to 103 atoms): 192 to 232 s each on 16 vCPUs (AMD EPYC, Intel Xeon).", "r²SCAN optical spectrum in VASP, 4 runs (100 to 103 atoms): 466 to 708 s each on 16 vCPUs (AMD EPYC, Intel Xeon)."]}